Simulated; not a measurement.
{"formula": "CsNa2Au3Sb2", "space_group": "R-3m", "property": "band gap", "method": {"name": "HSE06, without phonons or spin–orbit coupling, but for the values that name the coupling", "program": "dft", "known_error": "In our tests on 27 semiconductors to which it gave under 1 eV, HSE06 missed the measured gap by 0.2 eV on average."}, "notes": ["The change that spin–orbit coupling makes to the gap is from HSE06 made self-consistent with it.", "The gap with the coupling is the one to compare with measurement.", "In our tests on 16 gaps under 4 eV, HSE06 with the coupling was 0.2 eV narrower than measured on average, and it can be 1 eV narrower in an ionic crystal.", "Coordinates of k are in the reciprocal axes of the conventional cell.", "The remaining notes are on the crystal's structure and ground state.", "The ground state's two gaps alone don't show whether spin–orbit coupling has inverted the bands."], "caution": "Some of these results are doubtful; see the notes after them.", "values": {"band_gap_eV": 0.58, "gap_type": "direct", "valence_top_at": "zone-boundary point k = (0, 0, 1.5)", "conduction_bottom_at": "zone-boundary point k = (0, 0, 1.5)", "least_direct_gap_eV": 0.58, "band_gap_with_spin_orbit_eV": 0.24, "least_direct_gap_with_spin_orbit_eV": 0.24}, "structure": {"cell": {"a": 5.943, "c": 21.795}, "sites": [["Cs", "3a", 0, 0, 0], ["Na", "6c", 0, 0, 0.4246], ["Au", "9d", 0.5, 0, 0.5], ["Sb", "6c", 0, 0, 0.2616]], "relaxed_in": "r²SCAN+rVV10", "starting_structure": "a calculated one, made by putting other elements into a structure from the Materials Project or the Crystallography Open Database and relaxing it with the learned potential PET-OMat"}, "ground_state": {"method": "r²SCAN+rVV10", "program": "dft", "energy_above_hull_meV_per_atom": 16, "band_gap_eV": 0.38, "band_gap_with_spin_orbit_eV": 0.06, "magnetic_order": "none"}, "notes_on_the_results": {"notes": ["The conduction bands are as low at the zone-boundary point k = (0, 0.5, 1), to within 0.01 eV.", "In so narrow a gap the coupling may have inverted the bands, which this calculation doesn't check."]}, "run_times": {"this_property": ["HSE06 single point with band energies, 2 runs (8 atoms): 27 s (108 k-points, bands at 3 k-points) and 28 s (4×4×4 k-mesh, bands at 2 k-points) on 16 vCPUs (AMD EPYC).", "HSE06+SOC single point (8 atoms, 4×4×4 k-mesh): 1.9 min on 16 vCPUs (AMD EPYC).", "HSE06+SOC single point with band energies, 2 runs (8 atoms, 4×4×4 k-mesh, bands at 3 k-points): 2.1 to 2.2 min each on 32 vCPUs (AMD EPYC).", "Together these used 3.1 vCPU-hours."]}}